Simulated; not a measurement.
{"series": "The ions of Mo(NtBu)Meₙ, in the gas", "what_changes": "the number of Me ligands, n", "about": "These values are gathered from the members' own records, and the series may have further members that aren't given here. A pair of members is compared in the methods that have both. The methods disagree on it if two put it in opposite orders, each by more than any stated margin, and it's otherwise too close to tell if one is within that margin. Signs are counted likewise. A percentage is null where the mean size is within the margin. Agreement between methods doesn't show that they're right.", "quantities": [{"quantity": "the vertical ionisation energy, in eV", "methods_and_checks": ["Single points in PySCF, in a triple-zeta basis with diffuse functions (quadruple zeta for CCSD(T)), on ωB97X-D3(BJ) structures, with a shared spin–orbit shift and, unless the value is vertical, zero-point energy. A member may never have been made. The check that follows covers only the members that are marked as within it. On 24 measured vertical ionisation energies of transition metals' compounds (d⁰ and d¹⁰ halides and oxides, metallocenes and two carbonyls), ωB97M-V is off by a mean of 0.22 eV (2.3%), which passes the limit of 5% that was set beforehand, as do its trends."], "members": [{"member": "Mo(NtBu)", "note": "The methods disagree on the spin of Mo(NtBu): the quintet is lower in PBE0-D3(BJ) and r²SCAN-D4, by up to 0.35 eV. The relaxed Mo(NtBu) is taken as the triplet in every method. In the reference determinant of B2GP-PLYP-D3(BJ), Mo(NtBu)⁺ at the neutral's structure is a mixture of spins (⟨S²⟩ is 4.17, against 3.75 for a pure quartet), which makes B2GP-PLYP-D3(BJ) less sure. Its own record has more doubts.", "ωB97M-V": 6.01, "PBE0-D3(BJ)": 5.67, "r²SCAN-D4": 5.54, "B2GP-PLYP-D3(BJ)": 6.03, "CCSD(T)": 6.06}, {"member": "Mo(NtBu)Me", "note": "In the reference determinant of B2GP-PLYP-D3(BJ), Mo(NtBu)Me⁺ at the neutral's structure is a mixture of spins (⟨S²⟩ is 2.36, against 2.00 for a pure triplet), which makes B2GP-PLYP-D3(BJ) less sure.", "ωB97M-V": 7.2, "PBE0-D3(BJ)": 7.24, "r²SCAN-D4": 7.26, "B2GP-PLYP-D3(BJ)": 7.33, "CCSD(T)": 7.29}, {"member": "Mo(NtBu)Me2", "note": "In the reference determinant of B2GP-PLYP-D3(BJ), Mo(NtBu)Me2⁺ at the neutral's structure is a mixture of spins (⟨S²⟩ is 0.98, against 0.75 for a pure doublet), which makes B2GP-PLYP-D3(BJ) less sure.", "ωB97M-V": 7.67, "PBE0-D3(BJ)": 7.62, "r²SCAN-D4": 7.49, "B2GP-PLYP-D3(BJ)": 7.77}], "agreement": {"margin": 0.05, "all methods": {"on_each_member's_sign": {"agree": 3, "disagree": 0}, "on_each_pair's_order": {"agree": 3, "disagree": 0}}, "PBE0-D3(BJ) against ωB97M-V": {"on_each_member's_sign": {"agree": 3, "disagree": 0}, "on_each_pair's_order": {"agree": 3, "disagree": 0}, "mean_difference": -0.117, "mean_absolute_difference_as_percent_of_the_mean_size": 2.1, "mean_absolute_difference_in_changes_between_members_as_percent_of_their_mean_size": 22.9}, "r²SCAN-D4 against ωB97M-V": {"on_each_member's_sign": {"agree": 3, "disagree": 0}, "on_each_pair's_order": {"agree": 3, "disagree": 0}, "mean_difference": -0.197, "mean_absolute_difference_as_percent_of_the_mean_size": 3.4, "mean_absolute_difference_in_changes_between_members_as_percent_of_their_mean_size": 31.9}, "B2GP-PLYP-D3(BJ) against ωB97M-V": {"on_each_member's_sign": {"agree": 3, "disagree": 0}, "on_each_pair's_order": {"agree": 3, "disagree": 0}, "mean_difference": 0.0833, "mean_absolute_difference_as_percent_of_the_mean_size": 1.2, "mean_absolute_difference_in_changes_between_members_as_percent_of_their_mean_size": 6.6}, "CCSD(T) against ωB97M-V": {"on_each_member's_sign": {"agree": 2, "disagree": 0}, "on_each_pair's_order": {"agree": 1, "disagree": 0}, "mean_difference": 0.07, "mean_absolute_difference_as_percent_of_the_mean_size": 1.1, "mean_absolute_difference_in_changes_between_members_as_percent_of_their_mean_size": 3.4}}}, {"quantity": "the adiabatic ionisation energy, in eV", "methods_and_checks": ["Single points in PySCF, in a triple-zeta basis with diffuse functions (quadruple zeta for CCSD(T)), on ωB97X-D3(BJ) structures, with a shared spin–orbit shift and, unless the value is vertical, zero-point energy. A member may never have been made. Each ion has the lowest form that any start reached. Other isomers weren't searched for, and may lie lower. The check that follows covers only the members that are marked as within it. On 23 measured adiabatic ionisation energies of transition metals' compounds (small oxides, carbonyls, Cp compounds and three monofluorides), ωB97M-V is off by a mean of 0.22 eV (2.9%), which passes the limit of 5% that was set beforehand, as do its trends."], "members": [{"member": "Mo(NtBu)", "note": "The methods disagree on the spin of Mo(NtBu): the quintet is lower in PBE0-D3(BJ) and r²SCAN-D4, by up to 0.35 eV. The relaxed Mo(NtBu) is taken as the triplet in every method. In the reference determinant of CCSD(T), Mo(NtBu) is a mixture of spins (⟨S²⟩ is 2.23, against 2.00 for a pure triplet), which makes CCSD(T) and B2GP-PLYP-D3(BJ) less sure. Its own record has more doubts.", "ωB97M-V": 5.99, "PBE0-D3(BJ)": 5.66, "r²SCAN-D4": 5.52, "B2GP-PLYP-D3(BJ)": 6.0, "CCSD(T)": 6.04}, {"member": "Mo(NtBu)Me", "note": "In the reference determinant of B2GP-PLYP-D3(BJ), Mo(NtBu)Me⁺ is a mixture of spins (⟨S²⟩ is 2.30, against 2.00 for a pure triplet), which makes B2GP-PLYP-D3(BJ) less sure.", "ωB97M-V": 6.38, "PBE0-D3(BJ)": 6.32, "r²SCAN-D4": 6.29, "B2GP-PLYP-D3(BJ)": 6.28, "CCSD(T)": 6.33}, {"member": "Mo(NtBu)Me2", "ωB97M-V": 6.39, "PBE0-D3(BJ)": 6.26, "r²SCAN-D4": 6.14, "B2GP-PLYP-D3(BJ)": 6.1}], "agreement": {"margin": 0.05, "all methods": {"on_each_member's_sign": {"agree": 3, "disagree": 0}, "on_each_pair's_order": {"agree": 2, "disagree": 0, "too_close_to_tell": 1}}, "PBE0-D3(BJ) against ωB97M-V": {"on_each_member's_sign": {"agree": 3, "disagree": 0}, "on_each_pair's_order": {"agree": 2, "disagree": 0, "too_close_to_tell": 1}, "mean_difference": -0.173, "mean_absolute_difference_as_percent_of_the_mean_size": 2.8, "mean_absolute_difference_in_changes_between_members_as_percent_of_their_mean_size": 67.5}, "r²SCAN-D4 against ωB97M-V": {"on_each_member's_sign": {"agree": 3, "disagree": 0}, "on_each_pair's_order": {"agree": 2, "disagree": 0, "too_close_to_tell": 1}, "mean_difference": -0.27, "mean_absolute_difference_as_percent_of_the_mean_size": 4.3, "mean_absolute_difference_in_changes_between_members_as_percent_of_their_mean_size": 95.0}, "B2GP-PLYP-D3(BJ) against ωB97M-V": {"on_each_member's_sign": {"agree": 3, "disagree": 0}, "on_each_pair's_order": {"agree": 2, "disagree": 0, "too_close_to_tell": 1}, "mean_difference": -0.127, "mean_absolute_difference_as_percent_of_the_mean_size": 2.1, "mean_absolute_difference_in_changes_between_members_as_percent_of_their_mean_size": 75.0}, "CCSD(T) against ωB97M-V": {"on_each_member's_sign": {"agree": 2, "disagree": 0}, "on_each_pair's_order": {"agree": 1, "disagree": 0}, "mean_difference": 0.0, "mean_absolute_difference_as_percent_of_the_mean_size": 0.8, "mean_absolute_difference_in_changes_between_members_as_percent_of_their_mean_size": 25.6}}}, {"quantity": "the adiabatic electron affinity, in eV", "methods_and_checks": ["Single points in PySCF, in a triple-zeta basis with diffuse functions (quadruple zeta for CCSD(T)), on ωB97X-D3(BJ) structures, with a shared spin–orbit shift and, unless the value is vertical, zero-point energy. A member may never have been made. Each ion has the lowest form that any start reached. Other isomers weren't searched for, and may lie lower. The check that follows covers only the members that are marked as within it. On 36 measured adiabatic electron affinities of transition metals' compounds (mostly oxides and carbonyls, with only two halides), ωB97M-V is off by a mean of 0.20 eV (9.8%), which passes the limit of 12% that was set beforehand, as do its trends."], "members": [{"member": "Mo(NtBu)", "note": "The methods disagree on the spin of Mo(NtBu): the quintet is lower in PBE0-D3(BJ) and r²SCAN-D4, by up to 0.35 eV. The relaxed Mo(NtBu) is taken as the triplet in every method. In PBE0-D3(BJ) and r²SCAN-D4 the adiabatic affinity is above the vertical detachment energy, by up to 0.34 eV in electronic energy, which a method's own lowest structures and states couldn't give. These are single points on ωB97X-D3(BJ)'s, so at least one of the two values is poor there. Its own record has more doubts.", "ωB97M-V": 0.8, "PBE0-D3(BJ)": 0.86, "r²SCAN-D4": 1.02, "B2GP-PLYP-D3(BJ)": 0.62, "CCSD(T)": 0.77}, {"member": "Mo(NtBu)Me", "note": "In the reference determinant of B2GP-PLYP-D3(BJ), Mo(NtBu)Me⁻ is a mixture of spins (⟨S²⟩ is 2.35, against 2.00 for a pure triplet), which makes B2GP-PLYP-D3(BJ) less sure.", "ωB97M-V": 0.94, "PBE0-D3(BJ)": 0.65, "r²SCAN-D4": 0.6, "B2GP-PLYP-D3(BJ)": 0.86, "CCSD(T)": 0.97}, {"member": "Mo(NtBu)Me2", "note": "The methods disagree on the spin of Mo(NtBu)Me2⁻: the quartet is lower in PBE0-D3(BJ) and r²SCAN-D4, by up to 0.05 eV. The relaxed Mo(NtBu)Me2⁻ is taken as the doublet in every method.", "ωB97M-V": 0.81, "PBE0-D3(BJ)": 0.61, "r²SCAN-D4": 0.64, "B2GP-PLYP-D3(BJ)": 0.83}], "agreement": {"margin": 0.05, "all methods": {"on_each_member's_sign": {"agree": 3, "disagree": 0}, "on_each_pair's_order": {"agree": 0, "disagree": 2, "too_close_to_tell": 1}}, "PBE0-D3(BJ) against ωB97M-V": {"on_each_member's_sign": {"agree": 3, "disagree": 0}, "on_each_pair's_order": {"agree": 0, "disagree": 1, "too_close_to_tell": 2}, "mean_difference": -0.143, "mean_absolute_difference_as_percent_of_the_mean_size": 21.6, "mean_absolute_difference_in_changes_between_members_as_percent_of_their_mean_size": 250.0}, "r²SCAN-D4 against ωB97M-V": {"on_each_member's_sign": {"agree": 3, "disagree": 0}, "on_each_pair's_order": {"agree": 0, "disagree": 1, "too_close_to_tell": 2}, "mean_difference": -0.0967, "mean_absolute_difference_as_percent_of_the_mean_size": 28.6, "mean_absolute_difference_in_changes_between_members_as_percent_of_their_mean_size": 400.0}, "B2GP-PLYP-D3(BJ) against ωB97M-V": {"on_each_member's_sign": {"agree": 3, "disagree": 0}, "on_each_pair's_order": {"agree": 1, "disagree": 0, "too_close_to_tell": 2}, "mean_difference": -0.08, "mean_absolute_difference_as_percent_of_the_mean_size": 11.0, "mean_absolute_difference_in_changes_between_members_as_percent_of_their_mean_size": 142.9}, "CCSD(T) against ωB97M-V": {"on_each_member's_sign": {"agree": 2, "disagree": 0}, "on_each_pair's_order": {"agree": 1, "disagree": 0}, "mean_difference": 0.0, "mean_absolute_difference_as_percent_of_the_mean_size": 3.4, "mean_absolute_difference_in_changes_between_members_as_percent_of_their_mean_size": 42.9}}}, {"quantity": "the peak of the total cross section for ionisation by electrons, in Å²", "methods_and_checks": ["The binary-encounter-Bethe (BEB) model, on PySCF's Hartree–Fock orbitals with its threshold moved to DFT's ionisation energy, or on G₀W₀'s levels from ωB97X-D3(BJ). Both have core potentials beyond Ne. On 1 measured peak cross section of a transition metal's compound, BEB on Hartree–Fock's levels is off by 0.30 Å² (2.0%), but that is too few to judge."], "members": [{"member": "Mo(NtBu)", "note": "The methods disagree on the spin of Mo(NtBu): the quintet is lower in PBE0-D3(BJ) and r²SCAN-D4, by up to 0.35 eV. The relaxed Mo(NtBu) is taken as the triplet in every method. In the reference determinant of CCSD(T), Mo(NtBu) is a mixture of spins (⟨S²⟩ is 2.23, against 2.00 for a pure triplet), which makes CCSD(T) and B2GP-PLYP-D3(BJ) less sure.", "BEB on Hartree–Fock's levels": 17.2, "BEB on G₀W₀'s levels": 21.1}, {"member": "Mo(NtBu)Me", "BEB on Hartree–Fock's levels": 20.6, "BEB on G₀W₀'s levels": 24.0}, {"member": "Mo(NtBu)Me2", "BEB on Hartree–Fock's levels": 23.3, "BEB on G₀W₀'s levels": 27.1}], "agreement": {"BEB on G₀W₀'s levels against BEB on Hartree–Fock's levels": {"on_each_member's_sign": {"agree": 3, "disagree": 0}, "on_each_pair's_order": {"agree": 3, "disagree": 0}, "mean_difference": 3.7, "mean_absolute_difference_as_percent_of_the_mean_size": 18.2, "mean_absolute_difference_in_changes_between_members_as_percent_of_their_mean_size": 8.2}}}, {"quantity": "the mean static electronic polarisability, in Å³", "methods_and_checks": ["ωB97M-V without its VV10 term, in PySCF, with all electrons in x2c-TZVPPall and diffuse functions. The polarisability is the electronic part alone, from the dipole in small static fields. The check that follows covers only the members that are marked as within it. On 16 measured polarisabilities (of hydrides, halides, three metallocenes and OsO4), ωB97M-V is off by a mean of 0.31 Å³ (3.6%), which passes the limit of 6% that was set beforehand, as do its trends."], "members": [{"member": "Mo(NtBu)", "note": "The methods disagree on the spin of Mo(NtBu): the quintet is lower in PBE0-D3(BJ) and r²SCAN-D4, by up to 0.35 eV. The relaxed Mo(NtBu) is taken as the triplet in every method. In the reference determinant of CCSD(T), Mo(NtBu) is a mixture of spins (⟨S²⟩ is 2.23, against 2.00 for a pure triplet), which makes CCSD(T) and B2GP-PLYP-D3(BJ) less sure.", "ωB97M-V": 24.5}, {"member": "Mo(NtBu)Me", "ωB97M-V": 19.0}, {"member": "Mo(NtBu)Me2", "ωB97M-V": 20.2}]}]}